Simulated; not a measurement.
{"formula": "HfTiAs2", "space_group": "P-3m1", "property": "optical response and colour of a metal", "method": {"name": "r²SCAN", "program": "dft", "known_error": "In our tests on 21 metals, its reflectance near 633 nm missed the measured one by 4 percentage points in the median, but by 19 to 28 in copper, TiN and AuAl₂, and in an earlier test by 38 in VN."}, "notes": ["The spectrum is that of independent particles, without local fields or spin–orbit coupling. The free electrons' damping isn't calculated, but taken as 0.1 eV. The transitions between bands are smeared by 0.1 eV, and their lifetimes, which would smooth peaks and dips, are left out.", "A reflectance is a flat surface's at normal incidence, and the colour is that of its mirror reflection in daylight. They and ε are means over polarisations. The film is free-standing and has that mean ε, and the sunlight is AM1.5G. The sphere is far smaller than the wavelength, and a value for a range is a mean over photon energy. The dip is the lowest clear local minimum from 390 to 750 nm, and its place is only rough.", "The lowest plasmon is taken as the first energy at which ε₁ rises through zero with an ε₂ under 2, or under 5 if that zero is sharp. The strongest peak of energy loss can lie far higher. Over 8 eV ε₁ often grazes zero, so the plasmon can be many eV wide, and another zero could have counted. Its energy hasn't been tested against measurement."], "values": {"unscreened_plasma_energy_of_free_electrons_eV": 3.58, "least_unscreened_plasma_energy_over_polarisations_eV": 3.13, "polarisation_of_plasmon_and_onset": "along c", "lowest_plasmon_eV": 19.49, "interband_onset_eV": null, "reflectance_percent": {"450 nm": 41, "550 nm": 39, "633 nm": 42, "650 nm": 43}, "permittivity_at_633_nm": {"ε1": 2.8, "ε2": 13}, "dip_in_reflectance": {"wavelength_nm": 500, "reflectance_percent": 38}, "interband_ε2": {"0.5 eV": 39, "0.75 eV": 28, "1 eV": 25, "1.25 eV": 20, "1.5 eV": 17, "2 eV": 12, "3 eV": 13, "5 eV": 7.7}, "colour_CIELAB": {"L*": 69, "a*": 3, "b*": -1, "C*": 3}, "sunlight_absorbed_by_an_opaque_piece_percent": 51, "daylight_through_a_10_nm_film_percent": 36, "width_of_hyperbolic_range_eV": 0.0, "absorption_of_a_small_sphere_in_water_um2_per_um3": {"400 to 700 nm": 15, "700 to 1350 nm": 7.4}, "mean_interband_ε2_from_800_to_2500_nm": 25}, "structure": {"cell": {"a": 3.747, "c": 6.236}, "sites": [["Hf", "1a", 0, 0, 0], ["Ti", "1b", 0, 0, 0.5], ["As", "2d", "1/3", "2/3", 0.262]], "relaxed_in": "r²SCAN", "starting_structure": "a calculated one from the Alexandria database"}, "ground_state": {"method": "r²SCAN", "program": "dft", "energy_above_hull_meV_per_atom": 22, "magnetic_order": "none"}, "notes_on_the_results": {"notes": ["The free electrons' plasma energy is 3.58 eV (3.1 across c and 4.4 along c). The plasmon is given for light polarised along c, where the crystal conducts best. That polarisation's ε₁ first rises through zero at 0.89 eV, but with an ε₂ of 27 that is too damped to count as a plasmon. The lowest zero that is sharp, or has little loss, is the plasmon at 19.49 eV.", "For light polarised along c, the ε₂ of the transitions between bands is already over 1 at 0.3 eV, the lowest energy that is looked at, so no onset is given. A clear window, in which it stays under 1 just above the plasmon, is looked for only where the plasmon lies under 5 eV.", "At 633 nm, depending on the polarisation, it reflects 40% across c and 47% along c, a contrast of 8 points by the unrounded values.", "The absorption of a small sphere of it in water has no strong, clear peak between 0.5 and 5 eV, but rises to 52 μm² per μm³ by 5 eV. The sphere's plasmon needs ε₁ near −3.5 and a small ε₂.", "From 4.31 eV to 5.31 eV, ε₁ is negative for one polarisation and positive for another, and that is the widest of several such stretches. But to count as hyperbolic it has to be larger in size than ε₂ in both, and no such range is 0.05 eV wide. Within that stretch it comes nearest at 4.98 eV, where ε is 1.9 + 7.5i across c and −2.0 + 8.2i along c.", "The remaining notes are on the crystal's structure and ground state.", "The crystal lies 22 meV per atom above another structure of this formula, one from OQMD in space group P6_3mc."]}, "run_times": {"this_property": ["r²SCAN single point with independent-particle optics (4 atoms, 972 k-points, 68 bands, k·p interpolation between the k-points): 44 s on 4 vCPUs (Intel Xeon)."]}}